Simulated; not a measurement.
{"formula": "Na3(CO3)2", "space_group": "Pnnm", "property": "Bader charges", "method": {"name": "r²SCAN, with Bader's analysis of the density", "program": "our DFT code", "known_error": "In our tests on over 100 crystals, our DFT code's and VASP's mean charges of an element differed by 0.01 e in the median, and by about 0.3 e at most, in perchlorates, where our DFT code's match a calculation with all the electrons."}, "notes": ["A Bader charge is not an oxidation state: in a salt it's usually smaller, and in an alloy it also counts how the atoms share the space.", "Our own script averages the atoms' charges, and gives any maximum of the density on a bond between two like atoms of a non-metal or metalloid to those atoms.", "Electrons between the atoms, as in an electride, count as an atom's unless the density has a maximum there.", "The remaining notes are on the crystal's structure and ground state.", "r²SCAN can give a metal moments that are too large, or that the real one lacks, and can choose the wrong order."], "caution": "The crystal's structure or ground state is in some doubt; see the notes after the results.", "structure": {"cell": {"a": 4.833, "b": 6.193, "c": 8.992}, "sites": [["Na", "2a", 0, 0, 0], ["Na", "4f", 0, 0.5, 0.1847], ["C", "4g", 0.47, 0.2549, 0], ["O", "4g", 0.2731, 0.6968, 0], ["O", "8h", 0.16, 0.7277, 0.3774]], "relaxed_in": "r²SCAN", "starting_structure": "a calculated one from the Alexandria database"}, "values": {"mean_charges_e": {"Na": 0.9, "C": 2.39, "O": -1.24}, "mean_basin_volumes_Å3": {"Na": 8.6, "C": 2.8, "O": 17.1}}, "ground_state": {"method": "r²SCAN", "program": "our DFT code", "energy_above_hull_meV_per_atom": 37, "magnetic_order": "ferromagnetic", "kind_of_order_is_decided_in_this_method": false}, "notes_on_the_results": {"notes": ["The remaining notes are on the crystal's structure and ground state.", "The magnetic order is undecided, since a rougher run with opposed spins, which are slight within the atomic spheres, ended near or below parallel spins and wasn't followed up.", "The ground state's Fermi level lies about 0.2 eV below a gap of about 5.3 eV, with 2 holes between them for every 22 atoms. The crystal's carriers and moments are those of holes in its anions' p bands. A functional without exact exchange spreads such holes too far, and so can a hybrid on the same symmetric structure. A real crystal would probably trap them, on single anions or in bonds between two, and not be a magnetic metal."]}, "run_times": {"this_property": ["Our DFT code, r²SCAN single point with Bader charges (22 atoms, 336 k-points, spin-polarised): 42 s on 16 vCPUs (Intel Xeon)."]}}